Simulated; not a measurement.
{"formula": "RbTlFe2Br8", "space_group": "P-1", "property": "band gap", "method": {"name": "HSE06, without phonons or spin–orbit coupling, but for the values that name the coupling", "program": "dft", "known_error": "In our tests on 44 magnetic insulators of 3d metals, HSE06 missed the measured gap, mostly an edge of absorption, by 0.7 eV on average, and was usually too wide."}, "notes": ["Whether the gap is direct is judged in the zone of the magnetic cell, which is twice as large as the crystal's primitive cell and folds its bands.", "Excitations within a partly filled d shell can absorb light far below this gap.", "That is with the moments along c, and is only an estimate, since a magnet's band edges may be other states in the two methods.", "The remaining notes are on the crystal's structure and ground state.", "r²SCAN+U+rVV10 can choose the wrong magnetic order, or give one to a crystal that really has none."], "values": {"band_gap_eV": 2.96, "gap_type": "indirect", "least_direct_gap_eV": 3.01, "band_gap_with_spin_orbit_eV": 2.92, "sizes_of_the_largest_moments_within_atomic_spheres_μB": {"Fe": 3.93, "Br": 0.14}}, "structure": {"cell": {"a": 6.22, "b": 6.567, "c": 11.11, "alpha": 89.44, "beta": 88.86, "gamma": 71.12}, "sites": [["Rb", "1a", 0, 0, 0], ["Tl", "1b", 0, 0, 0.5], ["Fe", "2i", 0.4781, 0.4177, 0.2554], ["Br", "2i", 0.1305, 0.6293, 0.7437], ["Br", "2i", 0.2724, 0.7891, 0.2543], ["Br", "2i", 0.3998, 0.2631, 0.4355], ["Br", "2i", 0.4111, 0.2618, 0.0759]], "relaxed_in": "r²SCAN+U+rVV10 (U = 2.5 eV on Fe)", "starting_structure": "a calculated one from the Alexandria database"}, "ground_state": {"method": "r²SCAN+U+rVV10", "program": "dft", "energy_above_hull_meV_per_atom": 37, "band_gap_eV": 2.17, "band_gap_with_spin_orbit_eV": 2.12, "magnetic_order": "antiferromagnetic"}, "notes_on_the_results": {"notes": ["The gap with spin–orbit coupling is HSE06's, less the 0.04 eV that the coupling takes from the gap in r²SCAN+U+rVV10 on this structure.", "The remaining notes are on the crystal's structure and ground state.", "The crystal's relaxation began in space group C2/m with 12 atoms in the primitive cell, and didn't keep that symmetry."]}, "run_times": {"this_property": ["HSE06 single point with band energies (24 atoms, 8 k-points, bands at 5 k-points, spin-polarised): 88 s on 32 vCPUs (Intel Xeon)."]}}